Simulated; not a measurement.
{"formula": "Ti4C3O", "space_group": "R-3m", "property": "phonon-limited electrical resistivity", "method": {"name": "Harmonic phonons and their coupling to the electrons by linear response in r²SCAN, without spin–orbit coupling, and then the Boltzmann equation, whose result our own script scales to the converged plasma energy", "program": "dft", "known_error": "In our tests it gave 0.35 to 1.6 times the measured resistivities of 37 compounds, and typically 0.85 times."}, "notes": ["The mesh of phonons stands for a supercell 12 Å wide. The electrons' smearing of 0.4 eV, with which the phonons were calculated, can hide a weak charge-density wave. For the sums over the Fermi surface, the phonons and their coupling were interpolated onto a much denser mesh.", "The resistivity that is given without an axis is the inverse of the conductivity's mean over directions, the mean free path is a mean too, and the plasma energy a root mean square.", "In our tests on 20 superconductors, λ in r²SCAN was typically 1.5 times the value inferred from experiment."], "caution": "Some of these results are doubtful; see the notes after them.", "structure": {"cell": {"a": 3.063, "c": 29.871}, "sites": [["Ti", "6c", 0, 0, 0.1204], ["Ti", "6c", 0, 0, 0.3734], ["C", "3a", 0, 0, 0], ["C", "6c", 0, 0, 0.2485], ["O", "3b", 0, 0, 0.5]], "relaxed_in": "r²SCAN", "starting_structure": "a calculated one, made by putting other elements into a structure from the Materials Project or the Crystallography Open Database and relaxing it with the learned potential PET-OMat"}, "values": {"resistivity_300K_microohm_cm": 38, "resistivity_by_axis_300K_microohm_cm": {"a": 30, "c": 83}, "resistivity_rise_300K_percent_per_K": 0.46, "resistivity_77K_microohm_cm": 2.3, "resistivity_of_8nm_wire_along_best_of_three_axes_300K_microohm_cm": 46, "current_weighted_mean_free_path_300K_nm": 4.9, "drude_lifetime_300K_fs": 8.9, "electronic_thermal_conductivity_by_wiedemann_franz_300K_W_per_m_K": 19, "plasma_energy_eV": 3.8, "plasma_energy_by_axis_eV": {"a": 4.3, "c": 2.5}, "root_mean_square_fermi_speed_1e6_m_per_s": 0.39, "states_of_both_spins_at_fermi_level_per_eV_per_atom": 0.36, "electron_phonon_coupling_lambda": 0.61, "transport_electron_phonon_coupling": 0.64, "phonon_energy_below_which_half_of_the_transport_coupling_lies_meV": 34, "phonon_energy_below_which_half_of_the_resistivity_at_77K_lies_meV": 25}, "ground_state": {"method": "r²SCAN", "program": "dft", "energy_above_hull_meV_per_atom": 31, "magnetic_order": "none"}, "notes_on_the_results": {"notes": ["In μΩ cm, the resistivity is 1207 times the transport coupling, λ_tr, over the square of the plasma energy in eV, times 0.80 for how fully 300 K excites the phonons, and times 0.89 for the rest: the current favours the states that scatter least, and the bands change within kT of the Fermi level. The rise with temperature and the value at 77 K are by Ziman's formula, which at 77 K lay 10 to 80% above the full Boltzmann equation in our tests.", "The wire is a square one along a, the best of three directions at right angles, whose walls scatter every electron diffusely. Wires in other directions may differ: in our two tests on cubic metals, they gave up to 7% more in NiAl, and about twice as much in ReO₃.", "The mean free path isn't scaled to the converged plasma energy, and its convergence with the mesh for the Fermi surface wasn't checked. With an eighth of the points on the mesh for the Fermi surface, the resistivity comes out within 1%, and the wire's differs by under 1%. The full mesh's density of states is within 3% of the converged one. The phonons' own mesh wasn't refined. At q = (0, 0, 1.5) and q = (0.5, 0, 0.5) in the reciprocal axes of the cell that is given, where a distortion would double the primitive cell, the phonons are merely interpolated, so an instability there could be missed.", "The remaining notes are on the crystal's structure and ground state.", "Another structure of this formula, one from Alexandria in space group Cmmm, lies 25 meV per atom below the crystal."]}, "run_times": {"this_property": ["r²SCAN single point, 2 runs (8 atoms): 5 s (128 k-points) and 9 s (1,024 k-points) on 4 vCPUs (AMD EPYC).", "r²SCAN relaxation (8 atoms, 432 k-points, 4 steps): 10 s on 4 vCPUs (AMD EPYC).", "r²SCAN DFPT electron–phonon coupling with its ground state, Boltzmann resistivity and Eliashberg equations (8 atoms, 432 k-points, 16-point q-mesh, 8,192-point fine k- and q-mesh): 22 min on 60 vCPUs (Intel Xeon).", "Together these used 22 vCPU-hours."]}}